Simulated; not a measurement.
{"material": "amorphous SiO₂/largely crystalline HfO₂ with an oxide layer of 50% Ca and 50% V", "family": "dipole layers between amorphous silica and largely crystalline hafnia", "design": {"dopant": "V", "codopant": "Ca", "share": 50}, "added_cations_1e14_per_cm2": {"Ca": 3.63, "V": 3.63}, "method": "Learned potentials made this structure. NEP89 quenched the two films, and PET-MAD relaxed them, and then, with every mass set to 25 u, melted the middle of the stack at 5000 K, held it at 3200 K for 4.5 ps, cooled it to 1400 K in 9 ps and then to 100 K, and relaxed it. r²SCAN at 500 eV (PAW, Γ point, dipole correction) then relaxed it for up to 12 steps, towards 0.12 eV/Å. Atoms tagged 0 stayed where the potentials put them, and those tagged 2 moved as one body. The undoped stacks' and crystalline oxides' values were calculated beforehand in the DFT code, with the same PAW files. A threshold shift is the vacuum step of a blank, which is the same stack with a layer of HfO₂, less this stack's.", "check_against_measurements": "This method missed its check: for six elements, differences between mean shifts were 0.32 V off, where 0.25 was allowed and predicting no change gives 0.44. That supports a large change's direction, and not its size. The other quantities are unchecked. No measured shift was compared for Ca. No measured shift was compared for V.", "limits": "There is no silicon channel, gate metal or fixed charge, and the layer was put at the interface by hand. The potentials have no explicit long-range electrostatics. PET-MAD's energies favour large dipoles more than r²SCAN's do, so it probably exaggerates differences between layers. The slab's free faces can set its gap. The melt's height is fixed by an assumed volume for each oxide, which the added thickness mostly repeats.", "note": "This is one small glass. Its step scatters from glass to glass by 0.6 to 1.2 V, depending on the layer, so only the mean of many is a prediction. A state's shares are as the DFT code divides it among the atoms, and another division would give other shares.", "zero_of_the_shifts": "The blank only adds HfO₂ to HfO₂, which should shift nothing, yet its vacuum step lies 0.26 ± 0.05 V from that of the stack with no layer, for an unknown cause. So the zero of these shifts is unsure by about that much, and those from the blank were mostly more negative than the measured ones.", "threshold_shift_of_all_cells_V": {"mean": -0.454, "standard_error": 0.074, "cells": 126, "mean_from_the_stack_with_no_layer": -0.197}, "r2SCAN": {"vacuum_step_hafnia_less_silica_eV": -0.484, "slab_gap_eV": 2.376, "highest_filled_state_shares": {"O": 0.96, "Si": 0.0, "Hf": 0.04, "Ca": 0.0, "V": 0.0}, "lowest_empty_state_shares": {"O": 0.26, "Si": 0.0, "Hf": 0.02, "Ca": 0.01, "V": 0.71}, "threshold_shift_V": -0.484, "largest_force_left_eV_per_angstrom": 1.808, "dopants": {"Ca": {"effective_coordination_number": 6.36, "oxygen_bond_angstrom": 2.411, "share_of_its_oxygens_on_Si": 0.14, "share_of_its_oxygens_on_Hf": 0.64}, "V": {"effective_coordination_number": 3.82, "oxygen_bond_angstrom": 1.722, "share_of_its_oxygens_on_Si": 0.0, "share_of_its_oxygens_on_Hf": 0.56}}, "Si_O_Si_bridges": 48, "oxygens_on_one_Si": 0, "O_O_bonds": 0}, "structure_from_the_learned_potentials": {"cell_angstrom": [10.5, 10.5, 30.0], "elements": "O O O Si O O Si O O Si Si Si O O Si Si O Si O Si O Si Si Si O O Si O Si O O O Si Si O O Si O O Si O O Si O O O O O O O O O O Si O Si Si O O Si O O O O O O O O Si O O O O Hf Hf O O O O O O O O Hf Hf O O Hf O O O Hf O O O O Hf Hf O O O O Hf O Hf O O O Hf O Hf Hf O O O O O Hf Hf Hf O O O Hf Hf O O Hf O Hf O O O Hf O Hf O O O O Hf O Hf O O Ca O Ca O O V O V O O O V V O O O Ca O O O Ca", "tags": "0110111100111100010000100000110111010111101111010000110011100111100010102121122122212112121111111122221112222122121112211221221112222211211222111111111111111111111111", "positions_angstrom": [[9.99, 1.163, 5.679], [6.511, 1.388, 10.916], [4.248, 8.602, 13.247], [6.334, 0.602, 7.469], [10.073, 8.263, 9.651], [7.794, 5.245, 12.734], [8.266, 3.822, 12.147], [0.415, 9.297, 11.756], [8.33, 4.993, 8.171], [7.31, 4.896, 9.435], [0.063, 1.664, 9.556], [4.169, 8.507, 10.068], [8.259, 9.749, 11.024], [0.786, 2.669, 10.582], [10.016, 8.405, 8.059], [2.273, 7.023, 7.289], [2.165, 5.665, 6.391], [7.559, 6.596, 11.894], [5.89, 4.426, 8.755], [10.462, 2.546, 6.468], [2.137, 4.033, 8.46], [7.879, 7.685, 6.245], [3.678, 4.342, 12.125], [8.198, 4.75, 6.554], [9.816, 9.944, 7.558], [5.176, 10.099, 6.917], [4.969, 8.501, 7.139], [7.59, 0.715, 6.45], [5.955, 2.009, 12.307], [7.155, 6.263, 10.334], [8.616, 7.689, 7.683], [4.821, 3.188, 12.268], [0.807, 3.9, 11.605], [9.529, 8.727, 11.104], [2.608, 6.528, 8.814], [7.911, 3.846, 10.54], [9.007, 10.452, 6.233], [2.154, 3.865, 12.569], [3.575, 4.677, 10.545], [7.684, 0.53, 10.203], [2.715, 0.013, 12.064], [3.49, 7.952, 6.694], [4.697, 7.156, 12.537], [8.912, 7.485, 11.941], [9.02, 1.413, 9.973], [5.176, 0.737, 13.034], [8.546, 9.016, 5.482], [9.885, 3.79, 12.385], [6.987, 0.029, 8.834], [0.841, 7.789, 7.338], [8.214, 6.169, 5.712], [1.482, 3.083, 6.107], [4.261, 7.193, 10.993], [4.26, 10.049, 12.391], [6.249, 7.796, 6.401], [5.566, 3.624, 7.356], [2.332, 5.147, 9.622], [6.318, 7.283, 12.706], [1.015, 0.368, 9.777], [2.477, 4.132, 6.875], [10.492, 2.224, 8.051], [7.349, 2.678, 12.89], [4.909, 9.672, 10.94], [2.603, 8.945, 9.988], [4.137, 5.682, 12.993], [5.664, 2.043, 7.669], [4.088, 3.887, 6.728], [4.992, 8.235, 8.727], [1.68, 9.925, 10.918], [6.736, 4.058, 6.308], [1.034, 5.213, 10.63], [9.41, 3.754, 6.124], [3.611, 0.415, 22.504], [9.027, 0.45, 20.401], [2.199, 5.672, 22.989], [10.312, 5.646, 20.683], [2.431, 7.555, 18.776], [8.82, 2.173, 24.469], [8.822, 9.169, 24.47], [1.68, 7.805, 14.83], [1.084, 0.422, 22.704], [6.335, 3.923, 22.704], [0.762, 9.173, 24.516], [6.437, 5.688, 19.122], [10.115, 0.421, 24.096], [2.476, 3.778, 18.832], [10.402, 0.35, 18.824], [2.2, 9.172, 22.99], [7.735, 7.437, 19.101], [8.82, 5.673, 24.471], [0.857, 8.899, 17.062], [9.073, 3.913, 20.436], [7.797, 2.184, 20.829], [1.856, 5.665, 17.087], [7.692, 5.608, 20.86], [5.0, 9.225, 20.649], [3.864, 7.442, 20.35], [6.503, 9.155, 19.291], [8.863, 7.416, 22.512], [3.57, 9.169, 24.462], [8.863, 0.417, 22.513], [0.761, 2.173, 24.517], [1.241, 9.312, 19.121], [2.466, 9.169, 20.812], [1.214, 5.59, 19.004], [6.336, 0.424, 22.704], [3.61, 3.919, 22.506], [1.082, 3.922, 22.701], [4.863, 7.422, 24.091], [2.486, 5.712, 20.686], [7.451, 9.173, 22.997], [2.198, 2.173, 22.989], [10.427, 3.994, 18.805], [6.009, 2.172, 24.518], [5.139, 4.216, 18.558], [5.267, 7.482, 18.749], [10.267, 2.173, 20.53], [4.863, 0.421, 24.09], [10.115, 3.921, 24.095], [1.096, 2.137, 19.021], [2.453, 2.154, 20.852], [1.085, 7.421, 22.703], [6.336, 7.423, 22.706], [3.892, 3.895, 20.324], [4.863, 3.921, 24.09], [6.01, 5.671, 24.518], [5.008, 5.702, 20.611], [2.737, 7.389, 16.569], [10.022, 9.796, 14.87], [7.45, 2.173, 22.996], [3.568, 2.17, 24.46], [3.57, 5.673, 24.461], [0.763, 5.671, 24.516], [10.115, 7.421, 24.095], [9.409, 4.502, 16.096], [9.192, 7.289, 20.475], [3.612, 7.417, 22.505], [4.124, 1.808, 16.542], [10.055, 6.942, 18.47], [8.86, 3.92, 22.513], [7.45, 5.672, 22.998], [6.01, 9.174, 24.517], [3.842, 0.516, 20.385], [10.265, 9.001, 20.465], [9.565, 7.188, 15.768], [6.53, 2.249, 18.684], [7.907, 8.738, 16.998], [9.094, 0.376, 16.834], [8.025, 2.322, 16.888], [5.126, 0.149, 18.561], [8.586, 7.2, 17.264], [4.951, 2.177, 20.366], [9.292, 3.425, 17.249], [6.032, 10.398, 16.017], [7.938, 4.161, 18.751], [7.727, 9.203, 20.921], [4.631, 0.23, 16.824], [0.249, 8.468, 15.492], [2.436, 0.474, 18.872], [4.3, 6.416, 16.036], [3.75, 9.226, 16.529], [3.653, 4.208, 16.803], [7.249, 6.208, 16.995], [0.169, 2.245, 17.128], [7.753, 0.238, 18.867], [5.865, 7.991, 15.846]]}, "structure_after_r2SCAN": {"cell_angstrom": [10.5, 10.5, 30.0], "elements": "O O O Si O O Si O O Si Si Si O O Si Si O Si O Si O Si Si Si O O Si O Si O O O Si Si O O Si O O Si O O Si O O O O O O O O O O Si O Si Si O O Si O O O O O O O O Si O O O O Hf Hf O O O O O O O O Hf Hf O O Hf O O O Hf O O O O Hf Hf O O O O Hf O Hf O O O Hf O Hf Hf O O O O O Hf Hf Hf O O O Hf Hf O O Hf O Hf O O O Hf O Hf O O O O Hf O Hf O O Ca O Ca O O V O V O O O V V O O O Ca O O O Ca", "tags": "0110111100111100010000100000110111010111101111010000110011100111100010102121122122212112121111111122221112222122121112211221221112222211211222111111111111111111111111", "positions_angstrom": [[9.99, 1.163, 5.679], [6.56, 1.47, 10.851], [4.457, 8.896, 13.116], [6.334, 0.602, 7.469], [10.056, 8.243, 9.64], [7.83, 5.252, 12.718], [8.326, 3.846, 12.133], [0.4, 9.31, 11.697], [8.33, 4.993, 8.171], [7.31, 4.896, 9.435], [0.089, 1.648, 9.544], [4.196, 8.506, 10.096], [8.243, 9.764, 11.019], [0.829, 2.629, 10.58], [10.016, 8.405, 8.059], [2.273, 7.023, 7.289], [2.165, 5.665, 6.391], [7.549, 6.605, 11.906], [5.89, 4.426, 8.755], [10.462, 2.546, 6.468], [2.137, 4.033, 8.46], [7.879, 7.685, 6.245], [3.716, 4.414, 12.067], [8.198, 4.75, 6.554], [9.816, 9.944, 7.558], [5.176, 10.099, 6.917], [4.969, 8.501, 7.139], [7.59, 0.715, 6.45], [6.009, 2.129, 12.221], [7.116, 6.25, 10.357], [8.616, 7.689, 7.683], [4.945, 3.353, 12.131], [0.846, 3.873, 11.595], [9.506, 8.733, 11.076], [2.608, 6.528, 8.814], [7.963, 3.866, 10.524], [9.007, 10.452, 6.233], [2.22, 3.866, 12.511], [3.596, 4.786, 10.508], [7.704, 0.551, 10.182], [2.692, 0.136, 11.93], [3.49, 7.952, 6.694], [4.73, 7.253, 12.754], [8.897, 7.498, 11.909], [9.052, 1.406, 9.962], [5.128, 0.921, 12.885], [8.546, 9.016, 5.482], [9.934, 3.772, 12.383], [6.987, 0.029, 8.834], [0.841, 7.789, 7.338], [8.214, 6.169, 5.712], [1.482, 3.083, 6.107], [4.363, 7.303, 11.156], [4.256, 10.242, 12.203], [6.249, 7.796, 6.401], [5.566, 3.624, 7.356], [2.318, 5.158, 9.608], [6.379, 7.319, 12.806], [1.024, 0.333, 9.685], [2.477, 4.132, 6.875], [10.492, 2.224, 8.051], [7.414, 2.691, 12.856], [4.879, 9.841, 10.756], [2.603, 8.875, 10.016], [4.125, 5.699, 13.025], [5.664, 2.043, 7.669], [4.088, 3.887, 6.728], [4.992, 8.235, 8.727], [1.675, 9.92, 10.856], [6.736, 4.058, 6.308], [1.022, 5.183, 10.606], [9.41, 3.754, 6.124], [4.02, 1.375, 21.448], [9.432, 1.404, 19.339], [2.607, 6.632, 21.933], [10.732, 6.604, 19.638], [2.854, 8.505, 17.725], [9.228, 3.133, 23.413], [9.23, 10.129, 23.414], [2.041, 8.681, 13.825], [1.492, 1.382, 21.648], [6.743, 4.883, 21.648], [1.17, 10.133, 23.46], [6.84, 6.641, 18.082], [10.524, 1.381, 23.04], [2.878, 4.711, 17.752], [10.79, 1.28, 17.752], [2.608, 10.131, 21.933], [8.137, 8.404, 18.063], [9.229, 6.633, 23.415], [1.333, 9.784, 16.034], [9.492, 4.872, 19.39], [8.206, 3.15, 19.757], [2.302, 6.618, 16.041], [8.103, 6.569, 19.802], [5.404, 10.167, 19.593], [4.276, 8.399, 19.297], [6.905, 10.123, 18.249], [9.271, 8.376, 21.456], [3.978, 10.129, 23.406], [9.272, 1.377, 21.457], [1.17, 3.132, 23.461], [1.64, 10.262, 18.086], [2.876, 10.137, 19.753], [1.635, 6.532, 17.949], [6.744, 1.384, 21.648], [4.019, 4.879, 21.45], [1.491, 4.882, 21.645], [5.272, 8.382, 23.035], [2.899, 6.657, 19.626], [7.86, 10.133, 21.941], [2.606, 3.133, 21.932], [10.827, 4.962, 17.749], [6.418, 3.132, 23.461], [5.535, 5.183, 17.497], [5.671, 8.433, 17.654], [10.675, 3.125, 19.458], [5.271, 1.381, 23.033], [10.524, 4.881, 23.039], [1.48, 3.081, 17.932], [2.85, 3.113, 19.781], [1.493, 8.381, 21.647], [6.745, 8.383, 21.65], [4.279, 4.85, 19.263], [5.272, 4.881, 23.034], [6.418, 6.631, 23.462], [5.417, 6.669, 19.557], [3.159, 8.339, 15.52], [10.443, 10.829, 13.942], [7.858, 3.133, 21.94], [3.977, 3.13, 23.403], [3.978, 6.633, 23.405], [1.171, 6.63, 23.46], [10.524, 8.381, 23.039], [9.824, 5.524, 15.061], [9.606, 8.239, 19.434], [4.021, 8.377, 21.448], [4.586, 2.759, 15.468], [10.47, 7.906, 17.419], [9.269, 4.88, 21.457], [7.859, 6.632, 21.942], [6.418, 10.134, 23.461], [4.221, 1.483, 19.338], [10.67, 9.954, 19.434], [9.949, 8.174, 14.731], [6.916, 3.22, 17.685], [8.329, 9.69, 15.977], [9.335, 1.385, 15.754], [8.345, 3.385, 15.802], [5.498, 1.15, 17.562], [8.999, 8.154, 16.235], [5.344, 3.145, 19.337], [9.646, 4.431, 16.203], [6.562, 11.371, 15.185], [8.357, 5.139, 17.699], [8.122, 10.178, 19.857], [5.069, 1.185, 15.825], [0.646, 9.44, 14.49], [2.827, 1.423, 17.803], [4.692, 7.308, 14.808], [4.231, 10.157, 15.539], [4.084, 5.115, 15.678], [7.658, 7.166, 15.953], [0.482, 3.218, 16.078], [8.137, 1.21, 17.811], [6.302, 8.888, 14.88]]}, "run_times": ["melt and quench of 2 cells with the learned potential PET-MAD, 64 runs (166 atoms): 2,355 to 5,177 s each on 4 vCPUs (AMD EPYC, Intel Xeon).", "r²SCAN relaxation, 128 runs (166 atoms): 123 to 894 s each on 16 vCPUs (AMD EPYC, Intel Xeon).", "HSE06 single point, 4 runs (166 atoms): 862 to 1,132 s each on 16 vCPUs (Intel Xeon)."]}